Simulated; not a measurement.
{"formula": "Ge4Se3S", "space_group": "P-1", "property": "point defect", "of": {"defect": "Eu on Ge's site", "site": ["Ge", "2i", 0.244, 0.8698, 0.3799]}, "method": {"name": "HSE06 supercell at one k-point, with the atoms relaxed from where r²SCAN+rVV10 left them after a search in PBEsol, and corrected for its size, with r²SCAN+rVV10's changes of energy in a larger supercell of 144 atoms", "program": "VASP 6.6.1, with our DFT code for the band gap and the permittivities, and pydefect 0.10.1 for the correction", "known_error": "Levels of a 4f shell weren't checked against measurement, but in r²SCAN Eu's lay 1.1 and 2.9 eV nearer the valence band, in two crystals, than an empirical model of spectra puts them; those tests had no larger supercell and no relaxation in the hybrid."}, "notes": ["The remaining notes are on the crystal's structure and ground state.", "The gap in r²SCAN+rVV10 is typically 20 to 30% too narrow, by our tests."], "caution": "Some of these results are doubtful; see the notes after them.", "structure": {"cell": {"a": 5.877, "b": 5.877, "c": 11.481, "alpha": 101.78, "beta": 102.24, "gamma": 100.62}, "sites": [["Ge", "2i", 0.1279, 0.2457, 0.1247], ["Ge", "2i", 0.2415, 0.6162, 0.6207], ["Ge", "2i", 0.244, 0.8698, 0.3799], ["Ge", "2i", 0.3624, 0.255, 0.8678], ["Se", "2i", 0.2074, 0.6968, 0.1511], ["Se", "2i", 0.2975, 0.8065, 0.8499], ["Se", "2i", 0.3034, 0.2988, 0.3547], ["S", "2i", 0.1889, 0.2113, 0.6501]], "relaxed_in": "r²SCAN+rVV10", "starting_structure": "an ordered model of a disordered alloy, made by putting other elements into a structure from the Materials Project or the Crystallography Open Database and relaxing it with the learned potential PET-OMat"}, "values": {"stable_charges": null, "transition_levels": null}, "ground_state": {"method": "r²SCAN+rVV10", "program": "our DFT code", "energy_above_hull_meV_per_atom": 31, "magnetic_order": "none"}, "notes_on_the_results": {"notes": ["Charges from +1 to −1 were calculated, in a supercell of 64 atoms whose images lie 11.8 Å apart. There, at one mean-value k-point, away from Γ, VASP relaxed 27 defect structures with PBEsol, and then, with r²SCAN+rVV10, the best at each charge that the defect held. A relaxation stops, often at its first step in the second functional, once it is predicted to gain under 4 meV more in the first or 8 meV in the second, and that gain is counted. One that runs out of steps may have up to 50 meV left. The size correction (after Kumagai and Oba) uses a static permittivity of 17 to 22 by axis. Each of three sites of Ge had its own search through the charges. The numbers here are for the site Ge3, on which the defect costs least in r²SCAN+rVV10, to within 0.05 eV, at a charge of 0. Of the four sites that Ge has, only three were calculated.", "VASP then relaxed the perfect cell and two of the defect's structures in HSE06, on the same lattice but without dispersion forces. The perfect cell's atoms moved by up to 0.01 Å, which gained 0.02 eV, and the defect's structures were given the same moves beforehand. The valence-band top is the perfect cell's highest level, moved by r²SCAN's step from its k-point to the true top. The gap of 1.46 eV is HSE06's by our DFT code on r²SCAN's structure, plus the 0.01 eV by which relaxing widened it at the cell's k-point.", "With r²SCAN+rVV10, VASP also relaxed the states that are stable or nearly so in a larger supercell, of 144 atoms whose images lie 15.6 Å apart, and corrected them likewise. That changed their energies by +0.01 eV at 0. HSE06 wasn't run in that cell, and its energies at those charges are given the same changes.", "Its levels in HSE06 aren't settled, since not every run finished soundly.", "Counting from the valence-band top, the study from r²SCAN+rVV10's energies, in HSE06's gap of 1.45 eV on r²SCAN's structure, has no level in the gap.", "These further numbers aren't settled. HSE06 has only a state at a charge of 0, and so no level.", "Each charge's spin was set by Hund's rule. An element's sites are numbered in the order in which the structure lists them."]}, "run_times": {"this_property": ["Our DFT code, r²SCAN single point (16 atoms, 32 k-points): 13 s on 4 vCPUs (AMD EPYC).", "Our DFT code, r²SCAN single point (16 atoms, 140 k-points): 18 s on 16 vCPUs (AMD EPYC).", "Our DFT code, r²SCAN single point with band energies, 3 runs (16 atoms): from 8 s (60 k-points, bands at 4 k-points) to 20 s (32 k-points, bands at 133 k-points) on 16 vCPUs (AMD EPYC), summing to 41 s.", "Our DFT code, r²SCAN single point with band energies (16 atoms, 32 k-points, bands at 15 k-points): 17 s on 4 vCPUs (AMD EPYC).", "Our DFT code, HSE06 single point with band energies (16 atoms, 60 k-points, bands at 9 k-points): 6.8 min on 32 vCPUs (AMD EPYC).", "Our DFT code, r²SCAN DFPT Γ-point phonons, permittivity and Born charges with their ground state (16 atoms, 84 k-points, 216-point k-mesh for the density and further k-points of its own for the field's response): 7.6 min on 16 vCPUs (AMD EPYC).", "pydefect, finite-size charge corrections, 26 runs: 2 to 4 s each on 4 vCPUs (AMD EPYC), summing to 69 s.", "Its runs, timed or not, include those on the perfect crystal, and the semilocal search for the defect's structures."]}}